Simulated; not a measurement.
{"formula": "La3P2", "space_group": "P-3m1", "property": "Bader charges", "method": {"name": "r²SCAN+rVV10, with Bader's analysis of the density", "program": "our DFT code", "known_error": "In our tests on over 100 crystals, our DFT code's and VASP's mean charges of an element differed by 0.01 e in the median, and by about 0.3 e at most, in perchlorates, where our DFT code's match a calculation with all the electrons."}, "notes": ["Sites are numbered by element in the order of the structure's list, and are given only where an element's atoms differ by 0.05 e or more.", "A Bader charge is not an oxidation state: in a salt it's usually smaller, and in an alloy it also counts how the atoms share the space.", "Our own script averages the atoms' charges, and gives any maximum of the density on a bond between two like atoms of a non-metal or metalloid to those atoms.", "The remaining notes are on the crystal's structure and ground state.", "r²SCAN+rVV10 can give a metal moments that are too large, or that the real one lacks, and can choose the wrong order."], "caution": "Some of these results are doubtful; see the notes after them.", "values": {"mean_charges_e": null}, "structure": {"cell": {"a": 4.209, "c": 10.354}, "sites": [["La", "1a", 0, 0, 0], ["La", "2d", "1/3", "2/3", 0.3265], ["P", "2d", "1/3", "2/3", 0.8272]], "relaxed_in": "r²SCAN+rVV10", "starting_structure": "a calculated one from the Open Quantum Materials Database"}, "ground_state": {"method": "r²SCAN+rVV10", "program": "our DFT code", "energy_above_hull_meV_per_atom": 47, "magnetic_order": "ferromagnetic"}, "notes_on_the_results": {"notes": ["A run for this analysis departs from the ground state's: a moment differs by 0.55 μB. So one of the two isn't converged, or they are in different states. For that reason its figures, which follow, don't count as the crystal's values.", "Bader charges, in e, as each element's mean: La +1.31 and P −1.82.", "The density has maxima away from the nuclei, whose 0.28 electrons per formula unit belong to no atom.", "Where an element's atoms differ, their charges by site are: La1 +1.60 and La2 +1.16.", "The atoms' regions have mean volumes, in Å³, of: La 29.7 and P 32.2. They leave out 3% of the cell, where the density is under 0.001 electrons per bohr³ or belongs to no atom."]}, "run_times": {"this_property": ["Our DFT code, r²SCAN+rVV10 single point with Bader charges, 2 runs (5 atoms, 576 k-points, spin-polarised): 2.2 to 2.5 min each on 4 vCPUs (Intel Xeon)."]}}